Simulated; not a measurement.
{"material": "amorphous Si₇₇B₁₂Zr₁₁ oxide", "family": "silicate glasses and oxynitrides", "design": {"base": "Si", "second": "Zr", "second_percent": 11, "third": "B", "third_percent": 12, "fourth": null, "fourth_percent": 0, "nitrogen": 0}, "nominal_atomic_percent": {"B": 4.08, "O": 65.99, "Si": 26.19, "Zr": 3.74}, "method": "One cell of this glass, which learned potentials quenched from the melt and DFT then relaxed. One cell's values scatter about the glass's. Springs kept the hot anions from pairing. So fast a quench leaves more disorder than a real glass has, and the composition may really crystallise or unmix. VASP then calculated the cells in r²SCAN+rVV10 at one k-point, without spin. A cell counts as relaxed if no force is over 0.15 eV/Å. A learned potential proposes how the ions follow a strain or a field, and directions in which it slides are pinned. That can leave one cell's modulus a fifth too high. The moduli are Voigt's averages, an upper bound. Neighbours are counted within 1.32 times the cation's usual distance to its three nearest anions, and their means are over the cations. The mean bond length averages each kind of bond's median. The formation energy is from the elements' crystals and molecules, whose runs had their own cutoff and k-meshes, with no correction. The electrons' responses are plain r²SCAN's. The spectrum is of independent electrons on a finer mesh, with the empty bands raised by HSE06's shift. Tauc's line is fitted where α is 30,000 to 200,000 per cm, and no gap is given where it ends well below the cells' lowest transitions. The index is at 633 nm, from ε∞ in a finite field, with that spectrum's dispersion.", "check_against_measurements": {"summary": "Against measurements on dense films and bulk glasses of oxides and oxynitrides, this method's mean error, and its root-mean-square error in a change, were: density 1% low and 5% (45 cases); Young's modulus 18% low and 21% (29 cases); index 1% high and 3% (34 cases); dielectric constant κ 3% low and 37% (76 cases); Tauc gap 13% low and 23% (31 cases, and 1 with no value). Over amorphous materials of all sorts, they were 1% high and 2% for 50 bond lengths, and 1% high and 13% for 53 coordination numbers. No formation energy or thermal conductivity was compared.", "properties": {"density": {"bar": "met", "least_change_taken_as_resolved": "12%"}, "Young's modulus": {"bar": "missed, with an error in a change of 21% (23% among films), against a bar of 11% and 64% for predicting no change", "least_change_taken_as_resolved": "26%"}, "refractive index": {"bar": "missed, with an error in a change of 4.1% among films, against a bar of 3.5% and 19% for predicting no change", "least_change_taken_as_resolved": "7%"}, "dielectric constant κ": {"bar": "missed, with an error in a change of 37% (45% among films), against a bar of 15% and 90% for predicting no change", "least_change_taken_as_resolved": "45%"}, "Tauc gap": {"bar": "missed, with an error in a change of 23%, against a bar of 9% and 39% for predicting no change", "least_change_taken_as_resolved": "26%"}, "mean bond length": {"bar": "missed, with an error in a change of 2.7% among films, against a bar of 2% and 22% for predicting no change", "least_change_taken_as_resolved": "4%"}, "mean coordination number": {"bar": "missed, with an error in a change of 13% (15% among films), against a bar of 10% and 69% for predicting no change", "least_change_taken_as_resolved": "17%"}}}, "atoms_in_the_cell": {"B": 4, "O": 66, "Si": 26, "Zr": 4}, "density_g_per_cm3": 2.481, "youngs_modulus_gpa": 60.887, "mean_coordination": 4.0, "mean_bond_length_angstrom": 1.653, "formation_energy_ev_per_atom": -2.991, "static_dielectric_constant": 4.746, "refractive_index": 1.539, "tauc_gap_ev": 6.121, "bulk_modulus_gpa": 37.029, "shear_modulus_gpa": 24.832, "electronic_dielectric_constant": 2.334, "hse06_gap_between_levels_at_gamma_ev": 5.727, "failures": [], "structure_from_the_learned_potential": {"cubic_cell_side_angstrom": 11.37, "positions_angstrom": {"B": [[3.66, 8.589, 8.904], [1.171, 5.6, 8.727], [4.469, 2.811, 8.551], [7.569, 6.939, 9.437]], "O": [[5.439, 3.137, 0.559], [5.121, 5.66, 11.105], [9.946, 4.759, 6.519], [7.442, 1.009, 6.736], [0.1, 10.043, 9.013], [7.687, 1.599, 0.739], [9.701, 7.385, 6.74], [2.195, 5.482, 7.826], [2.855, 6.807, 0.255], [9.599, 3.607, 8.902], [3.006, 5.135, 5.328], [7.927, 7.22, 10.865], [9.425, 10.482, 10.731], [7.693, 4.142, 1.646], [1.841, 9.213, 4.43], [3.582, 4.703, 2.825], [8.52, 10.358, 5.375], [7.976, 5.114, 4.096], [3.51, 7.218, 3.78], [1.007, 10.293, 2.218], [9.073, 9.573, 8.269], [6.91, 7.202, 2.913], [0.603, 6.237, 5.846], [7.559, 3.698, 10.521], [4.305, 9.324, 5.222], [9.75, 5.358, 10.801], [1.006, 3.257, 2.636], [2.234, 1.17, 1.436], [7.213, 7.3, 5.534], [4.359, 2.018, 3.422], [2.246, 0.159, 8.671], [9.604, 3.181, 3.232], [4.25, 7.494, 9.463], [7.826, 3.465, 6.987], [6.315, 10.081, 6.556], [1.47, 1.343, 6.439], [6.236, 0.37, 4.476], [10.282, 8.036, 10.221], [9.882, 7.017, 1.374], [4.287, 3.712, 9.55], [0.622, 7.7, 2.716], [10.267, 2.139, 6.963], [2.987, 4.145, 0.374], [10.802, 0.473, 5.076], [3.915, 0.129, 6.633], [9.125, 0.103, 3.071], [1.406, 5.247, 10.01], [11.305, 6.027, 8.356], [7.061, 7.847, 8.638], [0.735, 5.604, 1.108], [10.941, 0.715, 0.993], [5.603, 2.616, 5.706], [5.467, 5.605, 4.475], [5.746, 2.404, 8.281], [1.539, 10.741, 11.094], [2.779, 7.557, 6.285], [7.707, 9.844, 1.392], [2.461, 9.0, 9.384], [10.606, 9.464, 4.04], [10.921, 5.348, 3.359], [4.336, 9.25, 7.936], [7.956, 5.717, 8.986], [0.18, 3.099, 4.969], [3.377, 2.373, 7.883], [7.029, 2.641, 3.57], [5.147, 8.192, 0.484]], "Si": [[10.69, 6.151, 6.834], [2.144, 6.064, 6.315], [1.572, 10.353, 9.552], [3.913, 5.642, 4.052], [1.058, 0.113, 1.089], [1.963, 5.477, 0.111], [7.112, 3.068, 0.568], [0.016, 1.755, 5.854], [4.532, 4.158, 11.054], [8.095, 3.79, 3.186], [0.67, 9.195, 3.324], [5.733, 1.932, 4.227], [6.629, 2.4, 6.933], [2.731, 0.982, 7.379], [8.724, 4.555, 9.837], [6.904, 6.342, 4.294], [9.596, 6.926, 11.143], [4.651, 10.056, 6.606], [3.096, 8.324, 4.882], [9.417, 3.465, 7.302], [10.015, 9.578, 9.56], [11.12, 3.72, 3.529], [7.148, 11.204, 5.687], [4.328, 7.1, 11.024], [9.786, 10.825, 4.342], [11.214, 6.415, 2.188]], "Zr": [[6.975, 8.149, 1.228], [8.062, 8.451, 6.968], [8.996, 0.108, 1.054], [2.899, 2.841, 2.283]]}}, "structure_relaxed_by_dft": {"cubic_cell_side_angstrom": 11.367, "positions_angstrom": {"B": [[3.673, 8.581, 8.908], [1.161, 5.589, 8.73], [4.472, 2.825, 8.554], [7.557, 6.94, 9.436]], "O": [[5.431, 3.14, 0.57], [5.125, 5.666, 11.128], [9.948, 4.756, 6.506], [7.426, 1.004, 6.741], [0.113, 10.015, 8.998], [7.673, 1.598, 0.752], [9.697, 7.387, 6.742], [2.192, 5.48, 7.833], [2.848, 6.804, 0.247], [9.581, 3.606, 8.887], [3.008, 5.125, 5.329], [7.916, 7.222, 10.867], [9.447, 10.487, 10.73], [7.683, 4.148, 1.655], [1.833, 9.208, 4.434], [3.59, 4.706, 2.815], [8.522, 10.364, 5.376], [7.986, 5.112, 4.111], [3.505, 7.208, 3.782], [0.999, 10.295, 2.218], [9.068, 9.58, 8.266], [6.918, 7.191, 2.914], [0.609, 6.233, 5.845], [7.551, 3.692, 10.523], [4.301, 9.323, 5.216], [9.735, 5.353, 10.803], [1.008, 3.274, 2.617], [2.241, 1.17, 1.436], [7.209, 7.309, 5.532], [4.362, 2.016, 3.409], [2.249, 0.147, 8.66], [9.606, 3.179, 3.227], [4.265, 7.48, 9.461], [7.829, 3.463, 6.95], [6.314, 10.075, 6.548], [1.482, 1.339, 6.432], [6.236, 0.367, 4.47], [10.267, 8.033, 10.215], [9.875, 7.016, 1.372], [4.289, 3.722, 9.559], [0.621, 7.702, 2.71], [10.272, 2.14, 6.952], [2.984, 4.147, 0.377], [10.81, 0.469, 5.07], [3.931, 0.133, 6.636], [9.119, 0.112, 3.074], [1.388, 5.233, 10.016], [11.291, 6.018, 8.354], [7.057, 7.852, 8.634], [0.73, 5.607, 1.112], [10.939, 0.736, 1.008], [5.588, 2.607, 5.703], [5.471, 5.597, 4.479], [5.755, 2.433, 8.28], [1.522, 10.752, 11.087], [2.782, 7.552, 6.286], [7.747, 9.838, 1.395], [2.483, 9.0, 9.406], [10.596, 9.458, 4.034], [10.915, 5.352, 3.365], [4.337, 9.237, 7.925], [7.939, 5.715, 8.992], [0.192, 3.095, 4.961], [3.38, 2.37, 7.896], [7.035, 2.64, 3.58], [5.142, 8.208, 0.487]], "Si": [[10.688, 6.151, 6.827], [2.15, 6.056, 6.319], [1.578, 10.344, 9.549], [3.917, 5.634, 4.056], [1.056, 0.118, 1.091], [1.953, 5.473, 0.112], [7.102, 3.073, 0.578], [0.026, 1.752, 5.848], [4.53, 4.165, 11.061], [8.098, 3.792, 3.193], [0.667, 9.194, 3.322], [5.733, 1.931, 4.222], [6.624, 2.406, 6.926], [2.739, 0.983, 7.38], [8.712, 4.548, 9.834], [6.908, 6.333, 4.298], [9.585, 6.923, 11.139], [4.652, 10.048, 6.603], [3.09, 8.319, 4.88], [9.415, 3.464, 7.286], [10.02, 9.575, 9.553], [11.122, 3.722, 3.524], [7.145, 11.202, 5.685], [4.328, 7.103, 11.029], [9.786, 10.823, 4.342], [11.206, 6.416, 2.191]], "Zr": [[6.97, 8.154, 1.236], [8.056, 8.459, 6.962], [8.998, 0.121, 1.054], [2.908, 2.848, 2.264]]}}, "run_times": ["melt and quench on the learned potential PET-MAD-S 1.6 (with VASP's single points, to correct its pressure), 6 runs (97 to 100 atoms): 3,748 to 6,854 s each on 4 vCPUs (Intel Xeon).", "r²SCAN+rVV10 relaxation in VASP, 6 runs (97 to 100 atoms): 265 to 784 s each on 16 vCPUs (AMD EPYC, Intel Xeon).", "r²SCAN response to a field in VASP, 4 runs (97 to 100 atoms): 851 to 1,855 s each on 16 vCPUs (AMD EPYC, Intel Xeon).", "r²SCAN response to a field in VASP (again, by damped steps, as the Born charges had missed their sum rule), 2 runs (97 to 100 atoms): 933 to 2,198 s each on 16 vCPUs (AMD EPYC, Intel Xeon).", "r²SCAN+rVV10 force constants in VASP, 4 runs (97 to 100 atoms): 381 to 684 s each on 16 vCPUs (AMD EPYC, Intel Xeon).", "r²SCAN+rVV10 elastic constants in VASP, 6 runs (97 to 100 atoms): 703 to 1,131 s each on 16 vCPUs (AMD EPYC, Intel Xeon).", "HSE06 levels in VASP, 4 runs (97 to 100 atoms): 120 to 154 s each on 16 vCPUs (AMD EPYC).", "r²SCAN optical spectrum in VASP, 4 runs (97 to 100 atoms): 404 to 888 s each on 16 vCPUs (AMD EPYC, Intel Xeon)."]}